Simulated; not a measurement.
{"material": "P6₃/mmc Ta₄AlC₃(0001) on Pm-3m Fe₄N(111)", "family": "joints between two conductors", "design": {"substrate": "Fe4N", "film": "Ta4AlC3", "fit": 1}, "method": "One abrupt interface between two stoichiometric slabs in vacuum, at 0 K, with the film strained to the substrate. Indices are on the axes of each space group's standard setting. Each crystal was relaxed beforehand in r²SCAN+rVV10 in VASP. The learned potential PET-MAD ranked its faces and endings, and with D3 chose the arrangement, and but for magnetic metals and some other magnets set the film's thinning and inner displacements and each slab's far face, which DFT holds as they are. r²SCAN+rVV10 in our DFT code (PAW, 480 eV, dipole correction) relaxed up to 6 Å on each side of the interface, and the same atoms of each slab alone, for up to three pairs of endings. The values are those of the pair with the highest work of separation less the cost of its two cuts, which is the potential's less what the bare slabs gain in DFT.", "check_against_measurements": {"summary": "The works were compared with published values for 30 pairs. The 6 pairs of solid elements, whose values rest on estimated surface energies, were 0.27 J/m² off (root mean square), but the 24 of a metal on a carbide, nitride or boride, mostly measured as liquid drops and then raised by 28% (the median by which the solid metals' calculated surface energies exceed their liquids' measured surface tensions), were 1.3 J/m² too high on average, and their differences hardly beat predicting none (1.15 against 1.26 J/m²). The work functions of 41 faces, nearly all of elements, were 0.31 eV off, and 0.11 eV too low on average. Works between other compounds, and the distance, are unchecked. About a fifth of the library was added after this comparison: most of its magnets, ordered alloys and semimetals, every crystal of over 24 atoms, and those with Pr, Nd or a noble gas.", "properties": {"work of separation": {"bar": "missed, with an error in a change of 1.18 J/m², against a bar of 0.45 and 1.44 for predicting no change", "least_change_taken_as_resolved": "1.45 J/m²"}, "contact potential": {"bar": "missed, with an error in a change of 0.41 eV, against a bar of 0.30 and 0.82 for predicting no change", "least_change_taken_as_resolved": "0.45 eV"}}}, "warnings": ["r²SCAN often makes a magnetic metal's moments too large, as it may Fe₄N's.", "Nothing tests whether the two crystals would react, or whether this interface could be grown. Other faces, endings or oxygen contents can give very different values."], "substrate": {"formula": "Fe4N", "space_group": "Pm-3m", "lattice_lengths_A": [3.789, 3.789, 3.789], "face": "(111)", "cells_in_the_ending": 1, "outer_planes_before_relaxing": "N, Fe₄ at 1.1 Å, N at 2.2 Å", "bare_work_function_eV": 5.66}, "film": {"formula": "Ta4AlC3", "space_group": "P6_3/mmc", "lattice_lengths_A": [3.118, 3.118, 24.13], "face": "(0001)", "cells_in_the_ending": 1, "outer_planes_before_relaxing": "Ta, C at 1.2 Å, Ta at 2.5 Å", "note": "The lattice lengths are the unstrained crystal's, and the bare levels the strained film's.", "bare_work_function_eV": 4.93}, "fit": "3 cells of Ta₄AlC₃(0001) on 1 of Fe₄N(111), with [01-10] along [10-1], in 24.9 Å² and 54 atoms; the film is strained by −0.8% and −0.8% in the plane and +0.9% along its normal", "values": {"work_of_separation_J_per_m2": 5.19, "shortest_distance_across_A": 2.18, "contact_potential_eV": -0.73}, "standard_errors": {"work_of_separation_J_per_m2": 0.1, "contact_potential_eV": 0.45, "shortest_distance_across_A": 0.2}, "definitions": {"work_of_separation_J_per_m2": "The energy to part the interface into two relaxed slabs, with the film still strained.", "shortest_distance_across_A": "The shortest distance between an atom of the substrate and one of the film.", "contact_potential_eV": "The film's work function less the substrate's, on the bare faces that join.", "standard_errors": "Rough allowances for tied endings, a field in a slab, charge in r²SCAN's bands or a semimetal's gap on the k-mesh. They aren't statistical, and leave out the method's own error."}, "search": ["the learned potential PET-MAD, with D3's dispersion, relaxed 32 placings of 4 pairs of endings, and has a work of separation of 6.48 J/m² for this one", "Fe₄N ends, before relaxing and in one cell of its face, in N, Fe₄ at 1.1 Å, N at 2.2 Å", "Ta₄AlC₃ ends, before relaxing and in one cell of its face, in Ta, C at 1.2 Å, Ta at 2.5 Å", "the potential has no spin, and was given Cr in place of Fe", "in the search, magnetic Fe₄N kept its bulk's structure throughout"], "other_endings": ["in the same DFT with Fe₄N ending in Fe₄, N at 1.1 Å, Fe₄ at 2.2 Å, which ranks 0.22 J/m² behind: contact potential +0.17 eV and work of separation 4.98 J/m² (its joined cell's furthest atom, of Fe, moved 0.26 Å)", "another pair of endings ties with the first, in this ranking or in the potential's alone, so its values could have come first"], "bonding": "shortest distance across 2.18 Å (Ta–N, the film's atom first); contacts within 1.17 times their covalent radii and 0.7 Å of both atoms' shortest: Ta–N 12.1 per nm² at 2.18 Å, Ta–Fe 12.1 per nm² at 2.63–2.64 Å", "magnetism": ["bulk Fe₄N is ferromagnetic, with 2.7 to 3.1 µB on Fe and 10.9 µB for each formula unit, which came lowest from 6 collinear starts in VASP's r²SCAN before it was relaxed, by 132 meV for each magnetic atom; longer and non-collinear orders weren't tried, and the real crystal's may differ", "in our DFT code's spheres, which differ from VASP's, its magnetic atoms nearest the interface have 2.4 to 3.1 µB on Fe, against 2.6 to 3.1 µB on Fe at the bare face; inside the slab they have 2.5 to 3.1 µB on Fe", "with spins started as in the bulk, the joined cell has 66.3 µB, and its parts 66.9"], "moments_of_the_structures_atoms_bohr_magnetons": [3.18, 2.79, 2.8, 2.8, 0.04, 3.11, 2.5, 2.5, 2.5, 0.08, 3.11, 2.52, 2.52, 2.52, 0.08, 3.12, 2.52, 2.52, 2.52, 0.07, 3.12, 2.51, 2.51, 2.51, 0.04, 3.06, 2.39, 2.39, 2.39, 0.05, 0.13, 0.02, 0.0, -0.0, 0.01, 0.03, -0.01, -0.02, 0.13, 0.02, 0.01, -0.0, 0.01, 0.01, -0.01, -0.02, -0.13, 0.02, 0.01, -0.0, 0.01, 0.03, -0.01, -0.02], "structure": {"cell_A": [[5.359, 0.0, 0.0], [-2.68, 4.641, 0.0], [0.0, 0.0, 38.4]], "symbols": "Fe Fe Fe Fe N Fe Fe Fe Fe N Fe Fe Fe Fe N Fe Fe Fe Fe N Fe Fe Fe Fe N Fe Fe Fe Fe N Al Ta C Ta C Ta C Ta Al Ta C Ta C Ta C Ta Al Ta C Ta C Ta C Ta", "substrate_atoms": 30, "positions_from_the_learned_potential_A": [[0.0, 0.0, 7.6], [1.34, 2.32, 7.6], [2.68, 0.0, 7.6], [-1.34, 2.32, 7.6], [-0.0, 3.09, 8.7], [2.68, 1.55, 9.79], [-1.34, 3.87, 9.79], [-0.0, 1.55, 9.79], [1.34, 3.87, 9.79], [0.0, 0.0, 10.89], [0.0, 3.09, 11.98], [4.02, 0.77, 11.98], [2.68, 3.09, 11.98], [1.34, 0.77, 11.98], [2.68, 1.55, 13.07], [0.0, 0.0, 14.17], [1.34, 2.32, 14.17], [2.68, 0.0, 14.17], [-1.34, 2.32, 14.17], [0.0, 3.09, 15.26], [2.68, 1.55, 16.36], [-1.34, 3.87, 16.36], [0.0, 1.55, 16.36], [1.34, 3.87, 16.36], [0.0, 0.0, 17.45], [0.0, 3.09, 18.54], [4.02, 0.77, 18.54], [2.68, 3.09, 18.54], [1.34, 0.77, 18.54], [2.68, 1.55, 19.64], [-0.88, 1.55, 30.8], [0.89, 1.55, 28.59], [-0.0, 0.0, 27.39], [-0.89, 1.55, 26.09], [0.89, 1.55, 24.78], [0.0, 0.0, 23.43], [4.45, 1.52, 22.14], [0.89, 1.62, 20.91], [1.8, 3.09, 30.8], [-1.79, 3.1, 28.59], [2.68, 1.55, 27.39], [1.79, 3.1, 26.09], [-1.78, 3.1, 24.78], [2.68, 1.55, 23.47], [1.82, 3.1, 22.14], [-1.72, 3.07, 20.91], [-0.88, 4.64, 30.8], [3.57, 0.01, 28.59], [-0.0, 3.1, 27.39], [1.79, 0.0, 26.09], [0.89, 4.64, 24.78], [0.0, 3.1, 23.43], [1.77, 0.03, 22.14], [0.83, 4.61, 20.91]], "relaxed_positions_A": [[0.0, 0.0, 7.6], [1.34, 2.32, 7.6], [2.68, 0.0, 7.6], [-1.34, 2.32, 7.6], [0.0, 3.09, 8.7], [2.68, 1.55, 9.79], [-1.34, 3.87, 9.79], [0.0, 1.55, 9.79], [1.34, 3.87, 9.79], [0.0, 0.0, 10.89], [0.0, 3.09, 11.98], [4.02, 0.77, 11.98], [2.68, 3.09, 11.98], [1.34, 0.77, 11.98], [2.68, 1.55, 13.07], [-0.0, 0.0, 14.16], [1.33, 2.32, 14.15], [2.68, -0.0, 14.16], [-1.34, 2.33, 14.16], [0.0, 3.09, 15.26], [2.68, 1.55, 16.32], [-1.35, 3.85, 16.35], [0.03, 1.54, 16.35], [1.34, 3.89, 16.35], [0.0, -0.0, 17.48], [0.0, 3.09, 18.5], [4.1, 0.94, 18.53], [2.5, 3.07, 18.52], [1.46, 0.62, 18.53], [2.68, 1.55, 19.67], [-0.88, 1.55, 30.79], [0.89, 1.55, 28.59], [0.0, 0.0, 27.38], [-0.89, 1.55, 26.09], [0.89, 1.55, 24.77], [0.0, 0.0, 23.41], [4.45, 1.54, 22.14], [0.89, 1.58, 20.92], [1.8, 3.09, 30.79], [-1.79, 3.1, 28.59], [2.68, 1.55, 27.38], [1.79, 3.1, 26.09], [-1.78, 3.1, 24.77], [2.68, 1.55, 23.42], [1.81, 3.08, 22.14], [-1.76, 3.08, 20.92], [-0.88, 4.64, 30.79], [3.57, 0.01, 28.59], [0.0, 3.1, 27.38], [1.79, 0.0, 26.09], [0.9, 4.64, 24.77], [-0.0, 3.1, 23.43], [1.79, 0.03, 22.13], [0.87, 4.63, 20.92]], "largest_force_eV_per_A": 0.077}, "run_times": ["structure search with the learned potential PET-MAD and D3 (54 atoms): 128 s on 16 vCPUs (AMD EPYC).", "r²SCAN+rVV10 relaxation of a slab in our DFT code, 6 runs (24 to 54 atoms): 35 to 703 s each on 16 vCPUs (AMD EPYC, Intel Xeon).", "r²SCAN+rVV10 single point of a slab in our DFT code, 5 runs (24 to 54 atoms): 25 to 374 s each on 16 vCPUs (AMD EPYC, Intel Xeon)."]}